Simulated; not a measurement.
{"formula": "Gd2PdSi3", "space_group": "P6/mmm", "property": "relaxed structure and formation energy", "method": {"name": "r²SCAN", "program": "dft", "known_error": "On alloys and other crystals with few anions or none in our tests, it missed measured formation enthalpies by 0.05 eV per atom and volumes by 1.5% on average. Its competing phases and elements may have used any of our builds. Put on one zero, their energies agreed within 0.13 meV per atom in nine of ten, but about one magnetic run in fifty ended in another state."}, "notes": ["A learned potential took the relaxation's first steps, and DFT finished it. No distortion of lower symmetry was looked for, except any that an order of spins or orbitals brings, so the crystal may be unstable against one.", "The hull is built from a list of measured and predicted phases of these elements, in the same method. Most of those were relaxed by a learned potential and then loosely by DFT, which in a few left the potential's cell as it was.", "In our tests the cohesive energies of 22 transition metals missed by 0.4 eV per atom on average, and a compound carries its elements' errors in proportion.", "The states at the Fermi level are averaged over about 0.1 eV.", "A label such as Gd1 counts that element's sites, in the structure's order.", "r²SCAN can choose the wrong magnetic order in a metal."], "caution": "Some of these results are doubtful; see the notes after them.", "values": {"formation_energy_eV_per_atom": -0.93, "energy_above_hull_meV_per_atom": 0, "cohesive_energy_eV_per_atom": 5.29, "band_gap_eV": 0.0, "states_at_fermi_level_per_eV_per_atom": 0.37, "unenhanced_sommerfeld_coefficient_mJ_per_K2_per_mol_of_atoms": 0.88, "density_g_per_cm3": 7.05, "volume_Å3_per_atom": 19.84, "magnetic_order": "ferrimagnetic", "kind_of_order_is_decided_in_this_method": false, "net_moment_μB_per_formula_unit": 7.32, "dimensions_of_bonding": 3, "is_polar": false, "nearest_neighbours_Å": {"Si–Si": 2.34, "Pd–Si": 2.37, "Gd–Si": 3.12, "Gd–Pd": 3.13}, "neighbours": {"Gd1": "12 Si at 3.12 Å", "Gd2": "4 Pd at 3.13 Å and 8 Si at 3.14 Å", "Pd": "3 Si at 2.37 Å and 6 Gd at 3.13 Å", "Si": "2 Si at 2.34 Å, 1 Pd at 2.37 Å and 6 Gd (2 at 3.12 and 4 at 3.14 Å)"}, "lowest_mixture_of_other_formulas": [{"formula": "GdPdSi2", "space_group": "Pnma", "share_of_atoms": 0.667, "formation_energy_eV_per_atom": -0.874, "structure_is_by_analogy": true}, {"formula": "GdSi", "space_group": "Cmcm", "share_of_atoms": 0.333, "formation_energy_eV_per_atom": -0.85, "structure_is_by_analogy": true}], "energy_above_that_mixture_meV_per_atom": -64}, "structure": {"cell": {"a": 8.158, "c": 4.132}, "sites": [["Gd", "1a", 0, 0, 0], ["Gd", "3f", 0.5, 0, 0], ["Pd", "2d", "1/3", "2/3", 0.5], ["Si", "6m", 0.1659, 0.3318, 0.5]], "relaxed_in": "r²SCAN", "before_relaxation": {"source": "a calculated one, made by putting other elements into a structure from the Materials Project or the Crystallography Open Database and relaxing it with the learned potential PET-OMat", "space_group": "P6/mmm", "cell": {"a": 8.205, "c": 4.12}, "sites": [["Gd", "1a", 0, 0, 0], ["Gd", "3f", 0.5, 0, 0], ["Pd", "2d", "1/3", "2/3", 0.5], ["Si", "6m", 0.1655, 0.331, 0.5]]}}, "notes_on_the_results": {"notes": ["The formation energy is relative to ferromagnetic hcp Gd, fcc Pd (ferromagnetic in r²SCAN, unlike the real metal; the moments lower that metal by about 10 meV per Pd atom) and diamond Si.", "The GdSi in the mixture lies 12 meV per atom below a measured form, which is in space group Pnma (COD 9007791).", "Learned potentials relaxed some other structures of this formula and put them higher, and DFT didn't calculate them, so one may still be lower. The nearest is in space group Imm2, and is estimated to lie about 40 meV per atom higher.", "The relaxed crystal is itself among the listed phases, one built by analogy with a form of Tb₂PdSi₃.", "The magnetic order is undecided, since the lowest states are too close to rank with confidence."]}, "run_times": {"relaxation_and_ground_state": ["The learned potential PET-OMat, first guess at the structure, which DFT may not use (12 atoms): 7 s on 4 vCPUs (Intel Xeon).", "r²SCAN single point, 5 runs (12 atoms, spin-polarised): from 22 s (54 k-points) to 44 s (324 k-points, light settings) on 4 vCPUs (Intel Xeon), summing to 2.5 min.", "r²SCAN single point, 9 runs (spin-polarised): from 9 s (12 atoms, 432 k-points) to 59 s (24 atoms, 162 k-points, light settings) on 16 vCPUs, summing to 3.8 min.", "r²SCAN relaxation (12 atoms, 225 k-points, spin-polarised, 5 steps): 21 s on 16 vCPUs (Intel Xeon).", "r²SCAN single point with band energies (12 atoms, 432 k-points, bands at 98 k-points, spin-polarised): 33 s on 16 vCPUs (Intel Xeon).", "Together these used 85 vCPU-minutes."]}}